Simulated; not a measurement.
{"formula": "VS3", "space_group": "P2_1/m", "property": "band gap", "method": {"name": "HSE06, without phonons or spin–orbit coupling", "program": "dft", "known_error": "In our tests on 44 magnetic insulators of 3d metals, HSE06 missed the measured gap, mostly an edge of absorption, by 0.7 eV on average, and was usually too wide."}, "notes": ["Whether the gap is direct is judged in the zone of the magnetic cell, which is twice as large as the crystal's primitive cell and folds its bands.", "HSE06 can open a false gap in a magnetic chalcogenide, pnictide or intermetallic compound of V, Cr, Fe, Co or Ni that is really a metal, or make a real gap far too wide: in one of our tests three times the measured one.", "The remaining notes are on the crystal's structure and ground state.", "r²SCAN+rVV10 can choose the wrong magnetic order, or give one to a crystal that really has none."], "caution": "The crystal's structure or ground state is in some doubt; see the notes after the results.", "structure": {"cell": {"a": 4.859, "b": 3.341, "c": 8.851, "beta": 97.57}, "sites": [["V", "2e", 0.2143, 0.25, 0.3495], ["S", "2e", 0.0349, 0.25, 0.8182], ["S", "2e", 0.6263, 0.25, 0.8242], ["S", "2e", 0.7382, 0.25, 0.4535]], "relaxed_in": "r²SCAN+rVV10", "starting_structure": "a calculated one from the Alexandria database"}, "values": {"band_gap_eV": 1.54, "gap_type": "indirect", "least_direct_gap_eV": 1.85}, "ground_state": {"method": "r²SCAN+rVV10", "program": "dft", "energy_above_hull_meV_per_atom": 23, "band_gap_eV": 0.46, "magnetic_order": "antiferromagnetic"}, "notes_on_the_results": {"notes": ["The remaining notes are on the crystal's structure and ground state.", "Learned potentials relaxed some other structures of this formula and put them higher, and DFT didn't calculate them, so one may still be lower."]}, "run_times": {"this_property": ["HSE06 single point with band energies (16 atoms, 24 k-points, bands at 5 k-points, spin-polarised): 25 s on 16 vCPUs (AMD EPYC)."]}}